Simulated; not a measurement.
{"material": "amorphous Sn₄₇Zn₃₉In₈Ge₆ oxide", "nominal_atomic_percent": {"Ge": 2.33, "In": 3.11, "O": 61.09, "Sn": 18.29, "Zn": 15.18}, "how_its_cells_were_made": "The learned potential PET-MAD-S 1.6 cooled 6 melts of about 99 atoms (starting temperature 3100 to 3600 K) at 69 to 80 K/ps, with its pressure corrected to DFT's, to 45% of their starting temperature, and then to 300 K in a few ps. VASP, in r²SCAN+rVV10 without spin, then relaxed each glass's atoms and volume at 0 K. Springs kept the hot anions from pairing. So fast a quench leaves more disorder than a real glass has, and the composition may really crystallise or unmix.", "cell": "Number 3 of 6. One cell's values scatter about the glass's.", "atoms_in_the_cell": {"Ge": 2, "In": 4, "O": 61, "Sn": 18, "Zn": 15}, "structure": {"method": "A learned potential's quench, last relaxed in r²SCAN+rVV10 by our DFT code.", "cubic_cell_side_angstrom": 10.89, "positions_angstrom": {"Ge": [[4.41, 7.49, 10.28], [10.03, 8.32, 7.89]], "In": [[5.04, 10.44, 5.71], [1.59, 9.73, 6.23], [1.14, 6.59, 1.27], [4.02, 8.48, 2.7]], "O": [[7.25, 2.09, 8.62], [0.21, 7.59, 9.13], [4.03, 2.79, 2.78], [3.81, 6.64, 3.85], [5.06, 7.44, 0.98], [1.81, 4.85, 2.32], [0.26, 9.77, 3.31], [9.3, 0.49, 9.63], [8.98, 8.3, 1.69], [6.93, 2.26, 5.49], [5.46, 1.58, 0.7], [8.5, 9.58, 4.49], [0.13, 6.81, 3.13], [2.7, 2.99, 0.22], [7.17, 5.8, 1.91], [0.39, 5.4, 5.56], [2.41, 8.13, 1.35], [6.31, 4.57, 7.33], [5.07, 0.42, 9.11], [8.48, 4.45, 5.48], [6.97, 9.35, 0.26], [7.2, 3.1, 2.77], [1.26, 10.45, 8.37], [5.93, 4.19, 10.24], [8.48, 6.23, 10.14], [4.35, 10.4, 1.74], [4.07, 3.27, 8.59], [4.32, 1.55, 5.25], [8.59, 9.07, 8.58], [3.44, 10.48, 6.99], [9.54, 4.26, 2.9], [1.25, 0.63, 5.27], [8.41, 6.88, 4.35], [3.48, 9.25, 4.64], [0.4, 2.35, 9.48], [3.93, 5.86, 7.06], [3.4, 8.62, 9.44], [2.45, 0.35, 10.64], [9.39, 1.42, 3.83], [2.12, 0.54, 2.47], [9.41, 3.9, 8.23], [6.98, 10.61, 6.52], [10.82, 1.92, 1.59], [6.34, 0.5, 3.7], [0.18, 5.18, 0.14], [5.62, 8.25, 6.03], [6.23, 8.73, 2.95], [3.15, 4.14, 5.21], [1.02, 2.84, 4.07], [3.43, 6.06, 9.89], [9.15, 1.56, 6.74], [8.67, 3.34, 0.32], [9.22, 6.71, 7.61], [8.14, 0.55, 1.45], [5.73, 4.55, 4.21], [5.76, 7.01, 9.19], [1.22, 5.15, 8.49], [10.53, 8.94, 6.36], [10.88, 9.91, 0.37], [2.19, 7.77, 6.74], [1.67, 2.83, 7.11]], "Sn": [[0.43, 0.95, 3.42], [7.09, 7.71, 1.44], [7.71, 4.92, 3.66], [4.94, 5.13, 8.75], [6.3, 10.73, 1.7], [2.48, 2.24, 5.4], [10.21, 5.59, 9.22], [9.77, 8.36, 3.51], [5.53, 2.26, 9.67], [3.45, 1.45, 1.29], [3.28, 10.54, 8.94], [0.38, 4.76, 3.73], [7.83, 3.28, 6.99], [5.65, 2.44, 3.91], [8.89, 2.35, 2.01], [3.83, 7.45, 5.68], [0.43, 0.42, 9.98], [8.11, 0.59, 5.12]], "Zn": [[4.95, 4.58, 5.94], [2.16, 3.35, 9.18], [10.75, 2.39, 7.44], [9.49, 6.03, 5.88], [7.04, 8.31, 4.8], [9.06, 2.42, 9.65], [2.07, 7.04, 8.58], [3.6, 4.73, 3.29], [1.44, 9.76, 1.61], [1.9, 4.89, 6.67], [7.58, 7.47, 8.94], [8.0, 0.11, 8.16], [0.94, 3.47, 0.83], [8.94, 9.97, 0.3], [7.52, 4.83, 0.22]]}}, "density": {"method": "The volume that VASP's r²SCAN+rVV10 gave after the learned potential's quench.", "known_error": "It was 4% from the measured density (root mean square) in 45 oxide glasses and dense films.", "g_per_cm3": 6.04}, "thermal_conductivity": {"method": "Calculated by the harmonic theory of Allen and Feldman, in r²SCAN+rVV10 without spin, by our plane-wave PAW DFT code. That relaxed the cell's atoms again at its volume, to 0.003 eV/Å, and found its force constants by perturbation theory, at 500 eV and Γ. They were interpolated to 4×4×4 wavevectors, with the long-ranged forces of the Born charges. A mode's diffusivity sums its couplings to the others by the heat flux, and we gave that sum's delta function a Gaussian's standard deviation of 1 meV, which is four spacings of the lower half of the modes. The modes have Bose–Einstein statistics, and the structure is frozen at every temperature. Anharmonicity, the long free paths of sound waves, any electrons' heat and a film's interfaces are left out.", "known_error": "It usually reads low, and it failed its check on films. For about 55 bulk oxide glasses at room temperature, it gave a median 0.8 of the measured value, and 0.65 to 1.1 for eight in ten. About a quarter of those were measured as diffusivities, which we multiplied by our own heat capacities. For 19 oxide and nitride films the median was 0.8 too, but that range was 0.5 to 1.6, and it predicted the changes between one laboratory's films no better than assuming none. In–Zn and In–Ga–Zn oxides read 0.45 to 0.75, and no oxide of Hf or Zr could be checked. Other temperatures are nearly unchecked, and the cold values can be much lower still, as Si₃N₄'s was at 100 K.", "at_300_k_w_per_m_k": 0.743, "along_x_y_and_z_at_300_k_w_per_m_k": [0.791, 0.778, 0.661], "by_temperature_w_per_m_k": {"100 K": 0.427, "150 K": 0.557, "200 K": 0.643, "250 K": 0.702, "300 K": 0.743, "400 K": 0.794, "500 K": 0.821, "600 K": 0.837}}, "dielectric_response": {"method": "Perturbation theory in r²SCAN+rVV10 by our DFT code, on a shifted 2×2×2 mesh, with the ions' part from the harmonic modes at Γ. One soft mode can dominate that part in a cell.", "known_error": "These weren't themselves checked against measurements. In 356 oxide cells both constants were a median 2% above those of a method in VASP, whose static constant erred by about 25% against measured oxides. That one was 1.6 to 1.8 times too high for five of nine films with much La or Zr, and only 0.4 to 0.6 of the four highest measured constants, those of Nb₂O₅, SrTa₂O₆, LaLuO₃ and a bismuth borate.", "electronic_dielectric_constant": 4.1, "static_dielectric_constant": 12.3, "mean_born_charges_e": {"Ge": 3.28, "In": 3.28, "O": -2.03, "Sn": 3.95, "Zn": 2.19}}, "run_times": ["r²SCAN+rVV10 relaxation, perturbation theory with a field and Allen–Feldman sums in our DFT code (100 atoms): 726 s on 16 vCPUs (Intel Xeon)."]}